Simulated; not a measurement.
{"formula": "BaAg2Zn", "space_group": "R-3m", "property": "orbital make-up of the electronic states", "method": {"name": "r²SCAN, with Löwdin's projections of the states", "program": "our DFT code", "known_error": "In our tests on 61 crystals, our DFT code and VASP agreed within 0.05 eV on a centre and 1 point on a share nine times in ten, but another choice of orbitals often changes a share by 10 to 60% of itself, and typically moves a centre by 0.1 eV, or by 0.3 for an early metal's d and 0.7 for a metal's p."}, "notes": ["Our DFT code projects the states on free atoms' orbitals, made orthogonal by Löwdin's method, and our own script averages over energy, so counts and shares are approximate.", "A shell's centre is the mean energy of the middle 80% of its filled states, over all its element's atoms, and its marks are the means around their 10% and 90% points. Its count includes its share of the bonds, so a formally empty shell has one too.", "In our tests against measurement (in arXiv:1505.05245 and arXiv:2007.11150), r²SCAN put the d states of Zn and Cd 1.6 to 3.2 eV too high.", "Energies are from the Fermi level, and states are counted down to −12 eV, or −17 for Ba 5p and Zn 3d. A shell may have gaps between its marks, so its centre is a mean and needn't be a level. Weight in a distant band can pull a mark far out, and the centre too.", "Densities of states are of both spins, and are converged to about 5%, except beside narrow peaks and in dips. Those at the Fermi level are averaged over about 0.1 eV, so beside a steep edge they take in its tail.", "The empty d shell of Ba is projected on for the shares, and not for the counts.", "The d shell of Ba is wide enough to take in part of the neighbours' states, so its weight at the Fermi level can be too high.", "These states are calculated without spin–orbit coupling, which would split Ba 5p."], "caution": "Some of these results are doubtful; see the notes after them.", "structure": {"cell": {"a": 4.637, "c": 16.99}, "sites": [["Ba", "3a", 0, 0, 0], ["Ag", "6c", 0, 0, 0.1965], ["Zn", "3b", 0, 0, 0.5]], "relaxed_in": "r²SCAN", "starting_structure": "a calculated one from the Open Quantum Materials Database"}, "values": {"filled_shells": {"Ba 5p": {"electrons_per_atom": 6.0, "centre_eV": -14.34, "lower_mark_eV": -14.5, "upper_mark_eV": -14.2}, "Ag 4d": {"electrons_per_atom": 9.9, "centre_eV": -5.15, "lower_mark_eV": -6.0, "upper_mark_eV": -4.3}, "Zn 3d": {"electrons_per_atom": 10.0, "centre_eV": -7.58, "lower_mark_eV": -7.7, "upper_mark_eV": -7.1}}, "states_at_the_fermi_level_per_eV_per_atom": 0.49, "mean_states_per_eV_per_atom_in_ranges_from_the_fermi_level": {"−1.5 to 0 eV": 0.36, "−0.3 to 0 eV": 0.37, "0 to 0.3 eV": 0.62, "0 to 1.5 eV": 0.68}, "shares_at_the_fermi_level_percent": {"Ba 5d": 39, "Ag 4d": 4, "the rest": 56}, "states_at_the_fermi_level_per_eV_per_atom_of_its_element": {"Ba 5d": 0.77, "Ag 4d": 0.038, "Zn 3d": 0.005}}, "ground_state": {"method": "r²SCAN", "program": "our DFT code", "energy_above_hull_meV_per_atom": 45, "magnetic_order": "none"}, "notes_on_the_results": {"notes": ["Within 1.5 eV of the Fermi level the density of states, per eV and atom and averaged over about 0.1 eV, is highest (0.86) at +0.80 eV. Within 1.5 eV of the Fermi level it is lowest (0.31) at −1.25 eV.", "The rest of the states lies in shells that aren't named, such as most elements' outer s, or in no orbital, as between the atoms. At the Fermi level it is so large that the named shells are a poor description. Most metals' empty p shells aren't projected on, so their neighbours' counts and shares take in part of that weight."]}, "run_times": {"this_property": ["Our DFT code, r²SCAN single point with density of states, 2 runs (4 atoms, 9×9×9 k-mesh, 17×17×17 k-mesh for the density of states): 12 to 15 s each on 16 vCPUs (AMD EPYC).", "Of these, the runs added for the analysis of the shells (methods run: r²SCAN) used 4.0 vCPU-minutes.", "Of these, the runs added for the analysis of the Fermi level (methods run: r²SCAN) used 3.2 vCPU-minutes.", "A calculation may also rest on runs that weren't added for it."]}}